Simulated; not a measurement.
{"formula": "Ca2Au2Sn", "space_group": "C2/c", "property": "electric field gradients and quadrupole couplings", "method": {"name": "r²SCAN", "program": "dft", "known_error": "These runs use's own PAW data, which differ from the ground state's."}, "notes": ["The gradients are for atoms at rest. Vzz is the tensor's principal value of largest size. A coupling is the size of eQVzz/h, for the isotope's tabulated quadrupole moment Q (Stone, IAEA, INDC(NDS)-0833, 2021).", "Spin–orbit coupling is left out, which can move the gradients at and beside Au and Sn. In our tests it moved some heavy elements' by next to nothing, and Bi's in Bi₂Se₃ by over half."], "caution": "Some of these results are doubtful; see the notes after them.", "structure": {"cell": {"a": 10.413, "b": 5.787, "c": 8.358, "beta": 105.79}, "sites": [["Ca", "8f", 0.1528, 0.1458, 0.1509], ["Au", "8f", 0.1352, 0.3696, 0.4905], ["Sn", "4e", 0, 0.6896, 0.25]], "relaxed_in": "r²SCAN", "starting_structure": "a calculated one from the Alexandria database"}, "values": {"sites": {"Ca": {"Vzz_1e21_V_per_m2": 0.95, "asymmetry": 0.51, "isotope": "43Ca", "quadrupole_coupling_size_MHz": 0.941, "highest_NQR_line_MHz": 0.196}, "Au": {"Vzz_1e21_V_per_m2": 38.3, "asymmetry": 0.25, "Vzz_axis": "at 90° to its shortest bond (to Au)", "isotope": "197Au", "quadrupole_coupling_size_MHz": 507, "highest_NQR_line_MHz": 256}, "Sn": {"Vzz_1e21_V_per_m2": 4.52, "asymmetry": 0.03}}}, "ground_state": {"method": "r²SCAN", "program": "dft", "energy_above_hull_meV_per_atom": 30, "magnetic_order": "none"}, "notes_on_the_results": {"notes": ["By Löwdin's projections in the DFT code, Au's d orbitals hold 9.69 electrons, and dxy + dx²−y² − (dxz + dyz)/2 − dz² is 0.00, with z along the axis of Vzz. These counts move charge from anions to cations, so they compare only between sites with like neighbours, and to about 0.03 electron. A positive imbalance makes Vzz more positive, but uneven p orbitals, which aren't counted, often outweigh it.", "The gradient at Au is less sure than the known error says. Those of linear gold(I) were 11 to 38% too small, and those of square-planar gold(III) up to 1.9 mm/s off, most of all where the measured one is near zero.", "At Ca and Sn, a coarser mesh of k-points may change the gradient by up to a quarter, or by 0.04 × 10²¹ V/m² where it is small."]}, "run_times": {"this_property": ["r²SCAN single point with electric field gradients (10 atoms, 1,600 k-points): 2.0 min on 16 vCPUs (Intel Xeon).", "r²SCAN single point with electric field gradients on a coarser k-mesh as a check (10 atoms, 810 k-points): 83 s on 4 vCPUs (Intel Xeon).", "r²SCAN single point (10 atoms, 405 k-points): 26 s on 16 vCPUs (Intel Xeon).", "Together these used 45 vCPU-minutes."]}}